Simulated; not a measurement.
{"formula": "Co2FeO4", "space_group": "Imma", "property": "magnetic ground state among collinear orders", "method": {"name": "r²SCAN+U (U = 2.3 eV on Co and 2.5 eV on Fe)", "program": "dft", "known_error": "On oxides and halides with a U in our tests, it told rightly whether a magnet has a net moment or is an antiferromagnet in 158 of 184, missed measured ordered moments by 0.3 μB on average, and gave an order to 10 of 11 that really have none. Its competing phases and elements may have used one too. Put on one zero, their energies agreed within 0.13 meV per atom in nine of ten, but about one magnetic run in fifty ended in another state."}, "notes": ["The moments are spins alone, and a site's is that within a sphere whose radius is about 0.4 of its atom's shortest bond.", "A label such as Co1 counts that element's sites, in the structure's order.", "In our tests on oxides, the gap in r²SCAN with a U missed measured ones by 0.5 eV on average, and was about as often too wide as too narrow."], "caution": "Some of these results are doubtful; see the notes after them.", "structure": {"cell": {"a": 5.822, "b": 5.88, "c": 8.279}, "sites": [["Co", "4c", 0.25, 0.25, 0.25], ["Co", "4e", 0, 0.25, 0.6229], ["Fe", "4a", 0, 0, 0], ["O", "8h", 0, 0.0299, 0.2437], ["O", "8i", 0.2329, 0.25, 0.0171]], "relaxed_in": "r²SCAN+U (U = 2.3 eV on Co and 2.5 eV on Fe)", "starting_structure": "a calculated one from the Materials Project"}, "values": {"magnetic_order": "ferrimagnetic", "kind_of_order_is_decided_in_this_method": true, "net_moment_μB_per_formula_unit": 2.0, "magnetisation_T": 0.33, "site_moments_μB": {"Co1": -0.04, "Co2": -2.44, "Fe": 3.98, "O1": 0.07, "O2": 0.16}, "list_of_orders": [{"order": "the ground state's order (spins opposed in none of the Fe–Fe pairs at 2.95 Å, all of the Co2–Fe pairs at 3.42 Å and all at 3.45 Å)", "energy_meV_per_magnetic_atom": -77}, {"order": "spins opposed in none of the Fe–Fe pairs at 2.95 Å, all of the Co2–Fe pairs at 3.42 Å and none at 3.45 Å", "energy_meV_per_magnetic_atom": -61}, {"order": "spins opposed in none of the Fe–Fe pairs at 2.95 Å, half of the Co2–Fe pairs at 3.42 Å and all at 3.45 Å", "energy_meV_per_magnetic_atom": -59}, {"order": "spins opposed in all of the Fe–Fe pairs at 2.95 Å, half of the Co2–Fe pairs at 3.42 Å and half at 3.45 Å", "energy_meV_per_magnetic_atom": -47}, {"order": "parallel spins", "energy_meV_per_magnetic_atom": 0}]}, "measured": ["Measured on FeCo2O4 (spinel, Fd-3m): saturation moment per atom 0.143 μB.", "Measured on FeCo2O4 (spinel, Fd-3m): saturation moment per atom 0.14 μB (0 K)."], "ground_state": {"method": "r²SCAN+U", "program": "dft", "energy_above_hull_meV_per_atom": 29}, "notes_on_the_results": {"notes": ["By their coarse meshes of k-points, the list's energies can be several meV off.", "Spins are parallel out to 2.94 Å, and opposed in all of the Co2–Fe pairs at 3.42 Å and in all at 3.45 Å.", "This is the lowest state found from 18 collinear starts. The list's distances and energies, per magnetic atom, are from rougher runs with fewer k-points, on the structure relaxed from parallel spins. With the two compared states relaxed and with the full k-points, this state lies 79 meV per magnetic atom below parallel spins. The list leaves out further states, from −42 up. The atoms that count as magnetic here are half of the Co and all of the Fe.", "The electrons with a U may settle in several states, and this is the lowest that a search found in this cell. The orbitals with a U have less symmetry than the starting structure, and the atoms were free to follow. A run that starts from free atoms' orbitals, with high parallel spins, ends instead in another insulating state. That lies 71 meV per atom above the lowest state that a search of the orbitals finds, with both on a starting guess that a learned potential had relaxed and DFT hadn't."]}}